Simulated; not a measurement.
{"material": "amorphous Zn₀.₇Sc₀.₃O₁.₁₅ on 4H-SiC", "family": "amorphous insulators on GaN and silicon carbide", "design": {"channel": "4H-SiC", "host": "Zn", "guest": "Sc", "share": 0.3, "nitrogen": 0}, "what": "one periodic stack of amorphous Zn₀.₇Sc₀.₃O₁.₁₅ and 4H-SiC(0001), with two interfaces", "formula": "Sc16Zn38C120H24O74Si120", "method": "Quenched from the melt with the learned potential PET-MAD, and partly relaxed in r²SCAN with the channel's inner planes held. The barriers use this stack's line-up, HSE06 edges for the channel, and dielectric-dependent PBE0 edges for the vibrating glass. The channel is two mirrored halves, whose backs are capped with hydrogen and face each other across a gap.", "check_against_measurements": {"summary": "Barriers for holes were compared with 18 photoemission values from three groups, mostly of simple oxides on GaN. A change of insulator within one group's values was 0.63 eV off, against 1.03 eV for predicting no change, but among the metal oxides alone it was hardly better than predicting no change. Barriers for electrons failed the same check (1.6 eV off, no better than no change), and oxynitrides, the interface's own dipole and the other properties are unchecked.", "properties": {"barrier for holes": {"bar": "missed, with an error in a change of 0.63 eV, where 0.5 was allowed and predicting no change gives 1.03", "least_change_taken_as_resolved": "0.65 eV"}}, "failed": {"barrier for electrons": "an error in a change of 1.63 eV, against a bar of 0.50 and 1.60 for predicting no change"}}, "known_limit": "Against 12 measured cases on GaN and SiC, ten of this method's conduction edges were within about 0.8 eV, as often high as low. MgO's was about 3 eV too low, and that of an oxide of Al and Ti 1.5 eV too high. So a change in the barrier for electrons between insulators was no better than predicting none.", "caveats": ["By our own rule, a cell is partly crystallised if its cations' strongest Bragg peak is over half a perfect crystal's. Glassy ones have 0.15 to 0.4 of it, and some lie between.", "The hybrid's gaps of these glasses can miss those of real films by about 2 eV either way. Silica's is 9.9 eV against a measured 8.9 (Afanas'ev and Stesmans, 2000), and MgO's barriers on GaN are 2.3 eV for holes and 0.1 for electrons, against a measured 1.2 and 2.8 (Supardan and colleagues, 2019)."], "quench_ps": 13.8, "partly_crystallised": false, "strongest_bragg_peak_of_the_cations": 0.377, "barriers_ev": {"electrons": -1.015, "holes": 1.876}, "r2scan_gap_at_one_k_point_ev": 1.683, "largest_force_left_ev_angstrom": 0.081, "structure_from_learned_potential": {"lattice_angstrom": [[9.228, 5.328, 0.0], [-9.228, 5.328, 0.0], [0.0, 0.0, 45.825]], "sites_fractional": [["Si", 0.9981, 0.5007, 0.599], ["Si", 0.1657, 0.832, 0.5975], ["Si", 0.9966, 0.9957, 0.5975], ["Si", 0.166, 0.3326, 0.5977], ["Si", 0.3292, 0.6628, 0.5988], ["Si", 0.3318, 0.1679, 0.5974], ["Si", 0.5, 0.4998, 0.5984], ["Si", 0.6643, 0.8319, 0.5985], ["Si", 0.4991, 0.9988, 0.5983], ["Si", 0.6646, 0.3304, 0.5985], ["Si", 0.8317, 0.6652, 0.5992], ["Si", 0.8332, 0.1629, 0.599], ["C", 0.1653, 0.6652, 0.5842], ["C", 0.3333, 0.0008, 0.5847], ["C", 0.1644, 0.1648, 0.5843], ["C", 0.333, 0.4992, 0.5845], ["C", 0.497, 0.8311, 0.5851], ["C", 0.499, 0.3327, 0.5844], ["C", 0.6664, 0.6667, 0.5849], ["C", 0.831, 0.9969, 0.5841], ["C", 0.6663, 0.1645, 0.5848], ["C", 0.8311, 0.4986, 0.5851], ["C", 0.9981, 0.8302, 0.5843], ["C", 0.9985, 0.3331, 0.5852], ["Si", 0.1663, 0.6661, 0.5432], ["Si", 0.3336, 0.0003, 0.5432], ["Si", 0.1663, 0.1664, 0.543], ["Si", 0.3333, 0.5, 0.5433], ["Si", 0.4994, 0.8329, 0.5434], ["Si", 0.4999, 0.3333, 0.5432], ["Si", 0.6669, 0.6668, 0.5434], ["Si", 0.8327, 0.9994, 0.5431], ["Si", 0.6667, 0.1663, 0.5434], ["Si", 0.833, 0.4998, 0.5436], ["Si", 0.9992, 0.8323, 0.5432], ["Si", 0.9995, 0.3334, 0.5436], ["C", 0.1667, 0.5, 0.5295], ["C", 0.3333, 0.8333, 0.5295], ["C", 0.1667, 1.0, 0.5295], ["C", 0.3333, 0.3333, 0.5295], ["C", 0.5, 0.6667, 0.5295], ["C", 0.5, 0.1667, 0.5295], ["C", 0.6667, 0.5, 0.5295], ["C", 0.8333, 0.8333, 0.5295], ["C", 0.6667, 1.0, 0.5295], ["C", 0.8333, 0.3333, 0.5295], ["C", 0.0, 0.6667, 0.5295], ["C", 0.0, 0.1667, 0.5295], ["Si", 0.1667, 0.5, 0.4881], ["Si", 0.3333, 0.8333, 0.4881], ["Si", 0.1667, 1.0, 0.4881], ["Si", 0.3333, 0.3333, 0.4881], ["Si", 0.5, 0.6667, 0.4881], ["Si", 0.5, 0.1667, 0.4881], ["Si", 0.6667, 0.5, 0.4881], ["Si", 0.8333, 0.8333, 0.4881], ["Si", 0.6667, 1.0, 0.4881], ["Si", 0.8333, 0.3333, 0.4881], ["Si", 0.0, 0.6667, 0.4881], ["Si", 0.0, 0.1667, 0.4881], ["C", 0.1667, 0.6667, 0.4744], ["C", 0.3333, 0.0, 0.4744], ["C", 0.1667, 0.1667, 0.4744], ["C", 0.3333, 0.5, 0.4744], ["C", 0.5, 0.8333, 0.4744], ["C", 0.5, 0.3333, 0.4744], ["C", 0.6667, 0.6667, 0.4744], ["C", 0.8333, 0.0, 0.4744], ["C", 0.6667, 0.1667, 0.4744], ["C", 0.8333, 0.5, 0.4744], ["C", 0.0, 0.8333, 0.4744], ["C", 0.0, 0.3333, 0.4744], ["Si", 0.1667, 0.6667, 0.4332], ["Si", 0.3333, 0.0, 0.4332], ["Si", 0.1667, 0.1667, 0.4332], ["Si", 0.3333, 0.5, 0.4332], ["Si", 0.5, 0.8333, 0.4332], ["Si", 0.5, 0.3333, 0.4332], ["Si", 0.6667, 0.6667, 0.4332], ["Si", 0.8333, 0.0, 0.4332], ["Si", 0.6667, 0.1667, 0.4332], ["Si", 0.8333, 0.5, 0.4332], ["Si", 0.0, 0.8333, 0.4332], ["Si", 0.0, 0.3333, 0.4332], ["C", 1.0, 0.5, 0.4196], ["C", 0.1667, 0.8333, 0.4196], ["C", 0.0, 0.0, 0.4196], ["C", 0.1667, 0.3333, 0.4196], ["C", 0.3333, 0.6667, 0.4196], ["C", 0.3333, 0.1667, 0.4196], ["C", 0.5, 0.5, 0.4196], ["C", 0.6667, 0.8333, 0.4196], ["C", 0.5, 1.0, 0.4196], ["C", 0.6667, 0.3333, 0.4196], ["C", 0.8333, 0.6667, 0.4196], ["C", 0.8333, 0.1667, 0.4196], ["Si", 1.0, 0.5, 0.3782], ["Si", 0.1667, 0.8333, 0.3782], ["Si", 0.0, 0.0, 0.3782], ["Si", 0.1667, 0.3333, 0.3782], ["Si", 0.3333, 0.6667, 0.3782], ["Si", 0.3333, 0.1667, 0.3782], ["Si", 0.5, 0.5, 0.3782], ["Si", 0.6667, 0.8333, 0.3782], ["Si", 0.5, 1.0, 0.3782], ["Si", 0.6667, 0.3333, 0.3782], ["Si", 0.8333, 0.6667, 0.3782], ["Si", 0.8333, 0.1667, 0.3782], ["C", 0.1667, 0.6667, 0.3645], ["C", 0.3333, 0.0, 0.3645], ["C", 0.1667, 0.1667, 0.3645], ["C", 0.3333, 0.5, 0.3645], ["C", 0.5, 0.8333, 0.3645], ["C", 0.5, 0.3333, 0.3645], ["C", 0.6667, 0.6667, 0.3645], ["C", 0.8333, 0.0, 0.3645], ["C", 0.6667, 0.1667, 0.3645], ["C", 0.8333, 0.5, 0.3645], ["C", 0.0, 0.8333, 0.3645], ["C", 0.0, 0.3333, 0.3645], ["H", 0.1667, 0.6667, 0.3411], ["H", 0.3333, 0.0, 0.3411], ["H", 0.1667, 0.1667, 0.3411], ["H", 0.3333, 0.5, 0.3411], ["H", 0.5, 0.8333, 0.3411], ["H", 0.5, 0.3333, 0.3411], ["H", 0.6667, 0.6667, 0.3411], ["H", 0.8333, 0.0, 0.3411], ["H", 0.6667, 0.1667, 0.3411], ["H", 0.8333, 0.5, 0.3411], ["H", 0.0, 0.8333, 0.3411], ["H", 0.0, 0.3333, 0.3411], ["Si", 0.002, 0.5038, 0.9999], ["Si", 0.1663, 0.8348, 0.9988], ["Si", 0.0017, 0.0045, 0.9991], ["Si", 0.1672, 0.3353, 0.9999], ["Si", 0.3348, 0.6713, 0.0001], ["Si", 0.3346, 0.1697, 0.0003], ["Si", 0.5007, 0.5052, 0.9995], ["Si", 0.6697, 0.8391, 0.9989], ["Si", 0.5017, 0.0039, 0.9996], ["Si", 0.6679, 0.3374, 0.9997], ["Si", 0.8357, 0.6723, 0.9993], ["Si", 0.8347, 0.1713, 0.9994], ["C", 0.1679, 0.6695, 0.0136], ["C", 0.3337, 0.0009, 0.0132], ["C", 0.1669, 0.169, 0.0136], ["C", 0.334, 0.5035, 0.0133], ["C", 0.5025, 0.8367, 0.0132], ["C", 0.5017, 0.3384, 0.0135], ["C", 0.6687, 0.6717, 0.013], ["C", 0.8346, 0.0041, 0.0131], ["C", 0.6677, 0.1702, 0.0133], ["C", 0.8355, 0.505, 0.0132], ["C", 0.0013, 0.8372, 0.013], ["C", 0.0004, 0.3364, 0.0135], ["Si", 0.1668, 0.6671, 0.0548], ["Si", 0.3332, 0.9998, 0.0546], ["Si", 0.1663, 0.1668, 0.0548], ["Si", 0.3334, 0.5005, 0.0547], ["Si", 0.5006, 0.8339, 0.0547], ["Si", 0.5004, 0.3344, 0.0547], ["Si", 0.6672, 0.6677, 0.0546], ["Si", 0.8334, 0.0006, 0.0546], ["Si", 0.6668, 0.1672, 0.0547], ["Si", 0.8338, 0.501, 0.0547], ["Si", 0.0003, 0.834, 0.0545], ["Si", 0.9998, 0.3337, 0.0548], ["C", 0.1667, 0.5, 0.0686], ["C", 0.3333, 0.8333, 0.0686], ["C", 0.1667, 1.0, 0.0686], ["C", 0.3333, 0.3333, 0.0686], ["C", 0.5, 0.6667, 0.0686], ["C", 0.5, 0.1667, 0.0686], ["C", 0.6667, 0.5, 0.0686], ["C", 0.8333, 0.8333, 0.0686], ["C", 0.6667, 1.0, 0.0686], ["C", 0.8333, 0.3333, 0.0686], ["C", 0.0, 0.6667, 0.0686], ["C", 0.0, 0.1667, 0.0686], ["Si", 0.1667, 0.5, 0.1099], ["Si", 0.3333, 0.8333, 0.1099], ["Si", 0.1667, 1.0, 0.1099], ["Si", 0.3333, 0.3333, 0.1099], ["Si", 0.5, 0.6667, 0.1099], ["Si", 0.5, 0.1667, 0.1099], ["Si", 0.6667, 0.5, 0.1099], ["Si", 0.8333, 0.8333, 0.1099], ["Si", 0.6667, 1.0, 0.1099], ["Si", 0.8333, 0.3333, 0.1099], ["Si", 0.0, 0.6667, 0.1099], ["Si", 0.0, 0.1667, 0.1099], ["C", 0.1667, 0.6667, 0.1237], ["C", 0.3333, 0.0, 0.1237], ["C", 0.1667, 0.1667, 0.1237], ["C", 0.3333, 0.5, 0.1237], ["C", 0.5, 0.8333, 0.1237], ["C", 0.5, 0.3333, 0.1237], ["C", 0.6667, 0.6667, 0.1237], ["C", 0.8333, 0.0, 0.1237], ["C", 0.6667, 0.1667, 0.1237], ["C", 0.8333, 0.5, 0.1237], ["C", 0.0, 0.8333, 0.1237], ["C", 0.0, 0.3333, 0.1237], ["Si", 0.1667, 0.6667, 0.1648], ["Si", 0.3333, 0.0, 0.1648], ["Si", 0.1667, 0.1667, 0.1648], ["Si", 0.3333, 0.5, 0.1648], ["Si", 0.5, 0.8333, 0.1648], ["Si", 0.5, 0.3333, 0.1648], ["Si", 0.6667, 0.6667, 0.1648], ["Si", 0.8333, 0.0, 0.1648], ["Si", 0.6667, 0.1667, 0.1648], ["Si", 0.8333, 0.5, 0.1648], ["Si", 0.0, 0.8333, 0.1648], ["Si", 0.0, 0.3333, 0.1648], ["C", 1.0, 0.5, 0.1785], ["C", 0.1667, 0.8333, 0.1785], ["C", 0.0, 0.0, 0.1785], ["C", 0.1667, 0.3333, 0.1785], ["C", 0.3333, 0.6667, 0.1785], ["C", 0.3333, 0.1667, 0.1785], ["C", 0.5, 0.5, 0.1785], ["C", 0.6667, 0.8333, 0.1785], ["C", 0.5, 1.0, 0.1785], ["C", 0.6667, 0.3333, 0.1785], ["C", 0.8333, 0.6667, 0.1785], ["C", 0.8333, 0.1667, 0.1785], ["Si", 1.0, 0.5, 0.2198], ["Si", 0.1667, 0.8333, 0.2198], ["Si", 0.0, 0.0, 0.2198], ["Si", 0.1667, 0.3333, 0.2198], ["Si", 0.3333, 0.6667, 0.2198], ["Si", 0.3333, 0.1667, 0.2198], ["Si", 0.5, 0.5, 0.2198], ["Si", 0.6667, 0.8333, 0.2198], ["Si", 0.5, 1.0, 0.2198], ["Si", 0.6667, 0.3333, 0.2198], ["Si", 0.8333, 0.6667, 0.2198], ["Si", 0.8333, 0.1667, 0.2198], ["C", 0.1667, 0.6667, 0.2335], ["C", 0.3333, 0.0, 0.2335], ["C", 0.1667, 0.1667, 0.2335], ["C", 0.3333, 0.5, 0.2335], ["C", 0.5, 0.8333, 0.2335], ["C", 0.5, 0.3333, 0.2335], ["C", 0.6667, 0.6667, 0.2335], ["C", 0.8333, 0.0, 0.2335], ["C", 0.6667, 0.1667, 0.2335], ["C", 0.8333, 0.5, 0.2335], ["C", 0.0, 0.8333, 0.2335], ["C", 0.0, 0.3333, 0.2335], ["H", 0.1667, 0.6667, 0.2569], ["H", 0.3333, 0.0, 0.2569], ["H", 0.1667, 0.1667, 0.2569], ["H", 0.3333, 0.5, 0.2569], ["H", 0.5, 0.8333, 0.2569], ["H", 0.5, 0.3333, 0.2569], ["H", 0.6667, 0.6667, 0.2569], ["H", 0.8333, 0.0, 0.2569], ["H", 0.6667, 0.1667, 0.2569], ["H", 0.8333, 0.5, 0.2569], ["H", 0.0, 0.8333, 0.2569], ["H", 0.0, 0.3333, 0.2569], ["Sc", 0.354, 0.1594, 0.9249], ["Sc", 0.0446, 0.0416, 0.8781], ["O", 0.1795, 0.5123, 0.843], ["O", 0.7993, 0.2053, 0.7383], ["O", 0.0146, 0.1873, 0.8549], ["O", 0.5412, 0.4346, 0.6919], ["O", 0.8216, 0.502, 0.9143], ["O", 0.269, 0.0116, 0.6912], ["Zn", 0.3302, 0.8477, 0.9406], ["O", 0.9063, 0.8787, 0.8479], ["Zn", 0.8725, 0.7137, 0.8741], ["Zn", 0.037, 0.1852, 0.9372], ["O", 0.8654, 0.0289, 0.9097], ["Zn", 0.0051, 0.6659, 0.9362], ["O", 0.4189, 0.4595, 0.8576], ["O", 0.4553, 0.8212, 0.6971], ["Zn", 0.0709, 0.897, 0.8251], ["O", 0.3375, 0.6771, 0.9637], ["O", 0.5071, 0.4969, 0.6339], ["O", 0.9928, 0.9948, 0.633], ["Zn", 0.3255, 0.9986, 0.6537], ["Sc", 0.6009, 0.0339, 0.7172], ["O", 0.5154, 0.3485, 0.9087], ["O", 0.6683, 0.6751, 0.9138], ["Zn", 0.999, 0.5194, 0.7086], ["O", 0.8793, 0.9979, 0.7932], ["O", 0.5109, 0.0625, 0.7973], ["Zn", 0.6875, 0.1728, 0.6563], ["O", 0.8438, 0.5022, 0.7315], ["O", 0.6738, 0.8464, 0.9621], ["O", 0.0291, 0.1045, 0.6879], ["Zn", 0.7934, 0.8487, 0.7642], ["O", 0.3965, 0.5309, 0.736], ["O", 0.5235, 0.8521, 0.9116], ["O", 0.1501, 0.3009, 0.788], ["O", 0.1546, 0.6744, 0.9081], ["Zn", 0.0075, 0.6855, 0.6553], ["Sc", 0.8632, 0.1988, 0.8813], ["O", 0.2584, 0.1766, 0.7434], ["O", 0.8339, 0.6673, 0.6353], ["Zn", 0.1518, 0.4815, 0.6546], ["Zn", 0.9326, 0.2153, 0.7028], ["O", 0.7488, 0.0494, 0.6881], ["O", 0.1598, 0.8226, 0.9633], ["O", 0.6758, 0.3474, 0.9642], ["O", 0.7343, 0.7677, 0.69], ["Zn", 0.1694, 0.4962, 0.9418], ["O", 0.2002, 0.0168, 0.8587], ["O", 0.3427, 0.6802, 0.7945], ["Sc", 0.0492, 0.3234, 0.8225], ["O", 0.3424, 0.9826, 0.9103], ["O", 0.1638, 0.3367, 0.9645], ["O", 0.336, 0.171, 0.9656], ["Zn", 0.6269, 0.4967, 0.7734], ["O", 0.9877, 0.9173, 0.7437], ["Zn", 0.8456, 0.3484, 0.9383], ["Zn", 0.8188, 0.1119, 0.7713], ["O", 0.3238, 0.6555, 0.6348], ["Zn", 0.1527, 0.5168, 0.8851], ["Sc", 0.6819, 0.3538, 0.8836], ["Sc", 0.4919, 0.6743, 0.9343], ["O", 0.7048, 0.6628, 0.7472], ["O", 0.0682, 0.4103, 0.6924], ["Sc", 0.686, 0.2055, 0.8237], ["O", 0.5069, 0.0005, 0.9638], ["O", 0.3488, 0.8651, 0.8513], ["O", 0.3217, 0.5323, 0.9107], ["Zn", 0.4614, 0.8688, 0.7766], ["Zn", 0.1497, 0.1651, 0.6537], ["O", 0.5087, 0.5218, 0.9637], ["Zn", 0.2224, 0.6992, 0.8253], ["Zn", 0.7987, 0.3642, 0.7647], ["O", 0.7202, 0.5402, 0.8582], ["O", 0.1701, 0.3328, 0.6335], ["O", 0.0049, 0.5142, 0.6348], ["Zn", 0.8692, 0.5273, 0.8308], ["O", 0.047, 0.7078, 0.8372], ["O", 0.5514, 0.3085, 0.7509], ["Zn", 0.5264, 0.8878, 0.8694], ["Sc", 0.5645, 0.7115, 0.7214], ["O", 0.8329, 0.1734, 0.9632], ["O", 0.0124, 0.3479, 0.9111], ["Zn", 0.7673, 0.9267, 0.8327], ["Sc", 0.3969, 0.1113, 0.7659], ["Zn", 0.4823, 0.8152, 0.6558], ["O", 0.2177, 0.0288, 0.7967], ["O", 0.993, 0.0037, 0.9632], ["Sc", 0.2014, 0.8483, 0.8827], ["O", 0.1687, 0.8365, 0.6331], ["O", 0.5957, 0.1863, 0.6915], ["Sc", 0.8526, 0.854, 0.9343], ["O", 0.3274, 0.1712, 0.6344], ["O", 0.5389, 0.2375, 0.8474], ["Zn", 0.8893, 0.7162, 0.7239], ["O", 0.6541, 0.3183, 0.6341], ["Zn", 0.6594, 0.6253, 0.6599], ["O", 0.7331, 0.428, 0.7996], ["O", 0.835, 0.6786, 0.9627], ["Zn", 0.3733, 0.0515, 0.8348], ["O", 0.4785, 0.4881, 0.7991], ["O", 0.6578, 0.8294, 0.6348], ["O", 0.8673, 0.273, 0.798], ["Zn", 0.4127, 0.5956, 0.8277], ["Zn", 0.1275, 0.0311, 0.7125], ["Zn", 0.4041, 0.3588, 0.7255], ["Sc", 0.1031, 0.0979, 0.7743], ["Zn", 0.5254, 0.3995, 0.8314], ["O", 0.9967, 0.8406, 0.904], ["Zn", 0.5935, 0.6264, 0.874], ["O", 0.3989, 0.9546, 0.7429], ["O", 0.8425, 0.3512, 0.8551], ["Zn", 0.5003, 0.3272, 0.6562], ["Zn", 0.2768, 0.8486, 0.7078], ["Zn", 0.3255, 0.3706, 0.8925], ["Zn", 0.659, 0.3641, 0.7121], ["Sc", 0.8332, 0.9577, 0.6643], ["O", 0.0565, 0.7165, 0.6975], ["O", 0.7018, 0.1913, 0.9078], ["O", 0.6263, 0.8866, 0.7501], ["O", 0.7012, 0.056, 0.8496], ["Sc", 0.6649, 0.0252, 0.9351], ["O", 0.0057, 0.506, 0.9637], ["O", 0.1896, 0.1846, 0.9086], ["O", 0.5805, 0.7604, 0.847], ["Sc", 0.6576, 0.4958, 0.9387], ["O", 0.8285, 0.1484, 0.6344], ["O", 0.4935, 0.9942, 0.6351], ["Zn", 0.3191, 0.4854, 0.7748]]}, "structure_after_r2scan": {"lattice_angstrom": [[9.228, 5.328, 0.0], [-9.228, 5.328, 0.0], [0.0, 0.0, 45.825]], "sites_fractional": [["Si", 0.9976, 0.4995, 0.5989], ["Si", 0.1654, 0.8312, 0.5975], ["Si", 0.9965, 0.9949, 0.5974], ["Si", 0.1659, 0.3317, 0.5977], ["Si", 0.3284, 0.6615, 0.5987], ["Si", 0.3312, 0.1666, 0.5974], ["Si", 0.4993, 0.499, 0.5981], ["Si", 0.6644, 0.8308, 0.5984], ["Si", 0.4987, 0.9978, 0.5983], ["Si", 0.6644, 0.3301, 0.5985], ["Si", 0.8324, 0.6647, 0.5986], ["Si", 0.8328, 0.1619, 0.5992], ["C", 0.1649, 0.6644, 0.5843], ["C", 0.3331, 0.9999, 0.5848], ["C", 0.1641, 0.164, 0.5843], ["C", 0.3324, 0.4983, 0.5844], ["C", 0.497, 0.8302, 0.5853], ["C", 0.4985, 0.3319, 0.5844], ["C", 0.6662, 0.6658, 0.5848], ["C", 0.8308, 0.9963, 0.5843], ["C", 0.6662, 0.164, 0.585], ["C", 0.8309, 0.4976, 0.585], ["C", 0.9985, 0.8301, 0.5841], ["C", 0.9982, 0.3319, 0.5853], ["Si", 0.1662, 0.6659, 0.5432], ["Si", 0.3335, 0.0001, 0.5432], ["Si", 0.1662, 0.1663, 0.543], ["Si", 0.3332, 0.4999, 0.5432], ["Si", 0.4994, 0.8326, 0.5435], ["Si", 0.4997, 0.3331, 0.5432], ["Si", 0.6669, 0.6667, 0.5433], ["Si", 0.8326, 0.9992, 0.5432], ["Si", 0.6668, 0.1662, 0.5435], ["Si", 0.833, 0.4996, 0.5435], ["Si", 0.9994, 0.8323, 0.5431], ["Si", 0.9994, 0.3331, 0.5436], ["C", 0.1667, 0.5, 0.5295], ["C", 0.3333, 0.8333, 0.5295], ["C", 0.1667, 1.0, 0.5295], ["C", 0.3333, 0.3333, 0.5295], ["C", 0.5, 0.6667, 0.5295], ["C", 0.5, 0.1667, 0.5295], ["C", 0.6667, 0.5, 0.5295], ["C", 0.8333, 0.8333, 0.5295], ["C", 0.6667, 1.0, 0.5295], ["C", 0.8333, 0.3333, 0.5295], ["C", 0.0, 0.6667, 0.5295], ["C", 0.0, 0.1667, 0.5295], ["Si", 0.1667, 0.5, 0.4881], ["Si", 0.3333, 0.8333, 0.4881], ["Si", 0.1667, 1.0, 0.4881], ["Si", 0.3333, 0.3333, 0.4881], ["Si", 0.5, 0.6667, 0.4881], ["Si", 0.5, 0.1667, 0.4881], ["Si", 0.6667, 0.5, 0.4881], ["Si", 0.8333, 0.8333, 0.4881], ["Si", 0.6667, 1.0, 0.4881], ["Si", 0.8333, 0.3333, 0.4881], ["Si", 0.0, 0.6667, 0.4881], ["Si", 0.0, 0.1667, 0.4881], ["C", 0.1667, 0.6667, 0.4744], ["C", 0.3333, 0.0, 0.4744], ["C", 0.1667, 0.1667, 0.4744], ["C", 0.3333, 0.5, 0.4744], ["C", 0.5, 0.8333, 0.4744], ["C", 0.5, 0.3333, 0.4744], ["C", 0.6667, 0.6667, 0.4744], ["C", 0.8333, 0.0, 0.4744], ["C", 0.6667, 0.1667, 0.4744], ["C", 0.8333, 0.5, 0.4744], ["C", 0.0, 0.8333, 0.4744], ["C", 0.0, 0.3333, 0.4744], ["Si", 0.1667, 0.6667, 0.4332], ["Si", 0.3333, 0.0, 0.4332], ["Si", 0.1667, 0.1667, 0.4332], ["Si", 0.3333, 0.5, 0.4332], ["Si", 0.5, 0.8333, 0.4332], ["Si", 0.5, 0.3333, 0.4332], ["Si", 0.6667, 0.6667, 0.4332], ["Si", 0.8333, 0.0, 0.4332], ["Si", 0.6667, 0.1667, 0.4332], ["Si", 0.8333, 0.5, 0.4332], ["Si", 0.0, 0.8333, 0.4332], ["Si", 0.0, 0.3333, 0.4332], ["C", 1.0, 0.5, 0.4196], ["C", 0.1667, 0.8333, 0.4196], ["C", 0.0, 0.0, 0.4196], ["C", 0.1667, 0.3333, 0.4196], ["C", 0.3333, 0.6667, 0.4196], ["C", 0.3333, 0.1667, 0.4196], ["C", 0.5, 0.5, 0.4196], ["C", 0.6667, 0.8333, 0.4196], ["C", 0.5, 1.0, 0.4196], ["C", 0.6667, 0.3333, 0.4196], ["C", 0.8333, 0.6667, 0.4196], ["C", 0.8333, 0.1667, 0.4196], ["Si", 1.0, 0.5, 0.3782], ["Si", 0.1667, 0.8333, 0.3782], ["Si", 0.0, 0.0, 0.3782], ["Si", 0.1667, 0.3333, 0.3782], ["Si", 0.3333, 0.6667, 0.3782], ["Si", 0.3333, 0.1667, 0.3782], ["Si", 0.5, 0.5, 0.3782], ["Si", 0.6667, 0.8333, 0.3782], ["Si", 0.5, 1.0, 0.3782], ["Si", 0.6667, 0.3333, 0.3782], ["Si", 0.8333, 0.6667, 0.3782], ["Si", 0.8333, 0.1667, 0.3782], ["C", 0.1667, 0.6667, 0.3645], ["C", 0.3333, 0.0, 0.3645], ["C", 0.1667, 0.1667, 0.3645], ["C", 0.3333, 0.5, 0.3645], ["C", 0.5, 0.8333, 0.3645], ["C", 0.5, 0.3333, 0.3645], ["C", 0.6667, 0.6667, 0.3645], ["C", 0.8333, 0.0, 0.3645], ["C", 0.6667, 0.1667, 0.3645], ["C", 0.8333, 0.5, 0.3645], ["C", 0.0, 0.8333, 0.3645], ["C", 0.0, 0.3333, 0.3645], ["H", 0.1667, 0.6667, 0.3411], ["H", 0.3333, 0.0, 0.3411], ["H", 0.1667, 0.1667, 0.3411], ["H", 0.3333, 0.5, 0.3411], ["H", 0.5, 0.8333, 0.3411], ["H", 0.5, 0.3333, 0.3411], ["H", 0.6667, 0.6667, 0.3411], ["H", 0.8333, 0.0, 0.3411], ["H", 0.6667, 0.1667, 0.3411], ["H", 0.8333, 0.5, 0.3411], ["H", 0.0, 0.8333, 0.3411], ["H", 0.0, 0.3333, 0.3411], ["Si", 0.0017, 0.5017, 0.0002], ["Si", 0.1661, 0.8332, 0.999], ["Si", 0.0016, 0.0026, 0.9994], ["Si", 0.167, 0.3333, 0.0001], ["Si", 0.3346, 0.6692, 0.0003], ["Si", 0.3343, 0.1682, 0.0005], ["Si", 0.5006, 0.503, 0.9997], ["Si", 0.6695, 0.8371, 0.9992], ["Si", 0.5013, 0.0022, 0.9999], ["Si", 0.6676, 0.3353, 0.0], ["Si", 0.8355, 0.6703, 0.9996], ["Si", 0.8345, 0.1693, 0.9997], ["C", 0.1678, 0.668, 0.0136], ["C", 0.3335, 0.9997, 0.0132], ["C", 0.1668, 0.1674, 0.0137], ["C", 0.3338, 0.5017, 0.0133], ["C", 0.5022, 0.8351, 0.0132], ["C", 0.5015, 0.3366, 0.0135], ["C", 0.6686, 0.67, 0.013], ["C", 0.8346, 0.0024, 0.0131], ["C", 0.6676, 0.1686, 0.0134], ["C", 0.8352, 0.5032, 0.0133], ["C", 0.0012, 0.8356, 0.013], ["C", 0.0004, 0.3347, 0.0136], ["Si", 0.1668, 0.6668, 0.0548], ["Si", 0.3331, 0.9994, 0.0546], ["Si", 0.1663, 0.1665, 0.0548], ["Si", 0.3333, 0.5001, 0.0547], ["Si", 0.5005, 0.8335, 0.0547], ["Si", 0.5003, 0.3341, 0.0547], ["Si", 0.6671, 0.6674, 0.0546], ["Si", 0.8334, 0.0003, 0.0546], ["Si", 0.6667, 0.1669, 0.0547], ["Si", 0.8337, 0.5007, 0.0547], ["Si", 0.0003, 0.8337, 0.0545], ["Si", 0.9998, 0.3333, 0.0548], ["C", 0.1667, 0.5, 0.0686], ["C", 0.3333, 0.8333, 0.0686], ["C", 0.1667, 1.0, 0.0686], ["C", 0.3333, 0.3333, 0.0686], ["C", 0.5, 0.6667, 0.0686], ["C", 0.5, 0.1667, 0.0686], ["C", 0.6667, 0.5, 0.0686], ["C", 0.8333, 0.8333, 0.0686], ["C", 0.6667, 1.0, 0.0686], ["C", 0.8333, 0.3333, 0.0686], ["C", 0.0, 0.6667, 0.0686], ["C", 0.0, 0.1667, 0.0686], ["Si", 0.1667, 0.5, 0.1099], ["Si", 0.3333, 0.8333, 0.1099], ["Si", 0.1667, 1.0, 0.1099], ["Si", 0.3333, 0.3333, 0.1099], ["Si", 0.5, 0.6667, 0.1099], ["Si", 0.5, 0.1667, 0.1099], ["Si", 0.6667, 0.5, 0.1099], ["Si", 0.8333, 0.8333, 0.1099], ["Si", 0.6667, 1.0, 0.1099], ["Si", 0.8333, 0.3333, 0.1099], ["Si", 0.0, 0.6667, 0.1099], ["Si", 0.0, 0.1667, 0.1099], ["C", 0.1667, 0.6667, 0.1237], ["C", 0.3333, 0.0, 0.1237], ["C", 0.1667, 0.1667, 0.1237], ["C", 0.3333, 0.5, 0.1237], ["C", 0.5, 0.8333, 0.1237], ["C", 0.5, 0.3333, 0.1237], ["C", 0.6667, 0.6667, 0.1237], ["C", 0.8333, 0.0, 0.1237], ["C", 0.6667, 0.1667, 0.1237], ["C", 0.8333, 0.5, 0.1237], ["C", 0.0, 0.8333, 0.1237], ["C", 0.0, 0.3333, 0.1237], ["Si", 0.1667, 0.6667, 0.1648], ["Si", 0.3333, 0.0, 0.1648], ["Si", 0.1667, 0.1667, 0.1648], ["Si", 0.3333, 0.5, 0.1648], ["Si", 0.5, 0.8333, 0.1648], ["Si", 0.5, 0.3333, 0.1648], ["Si", 0.6667, 0.6667, 0.1648], ["Si", 0.8333, 0.0, 0.1648], ["Si", 0.6667, 0.1667, 0.1648], ["Si", 0.8333, 0.5, 0.1648], ["Si", 0.0, 0.8333, 0.1648], ["Si", 0.0, 0.3333, 0.1648], ["C", 1.0, 0.5, 0.1785], ["C", 0.1667, 0.8333, 0.1785], ["C", 0.0, 0.0, 0.1785], ["C", 0.1667, 0.3333, 0.1785], ["C", 0.3333, 0.6667, 0.1785], ["C", 0.3333, 0.1667, 0.1785], ["C", 0.5, 0.5, 0.1785], ["C", 0.6667, 0.8333, 0.1785], ["C", 0.5, 1.0, 0.1785], ["C", 0.6667, 0.3333, 0.1785], ["C", 0.8333, 0.6667, 0.1785], ["C", 0.8333, 0.1667, 0.1785], ["Si", 1.0, 0.5, 0.2198], ["Si", 0.1667, 0.8333, 0.2198], ["Si", 0.0, 0.0, 0.2198], ["Si", 0.1667, 0.3333, 0.2198], ["Si", 0.3333, 0.6667, 0.2198], ["Si", 0.3333, 0.1667, 0.2198], ["Si", 0.5, 0.5, 0.2198], ["Si", 0.6667, 0.8333, 0.2198], ["Si", 0.5, 1.0, 0.2198], ["Si", 0.6667, 0.3333, 0.2198], ["Si", 0.8333, 0.6667, 0.2198], ["Si", 0.8333, 0.1667, 0.2198], ["C", 0.1667, 0.6667, 0.2335], ["C", 0.3333, 0.0, 0.2335], ["C", 0.1667, 0.1667, 0.2335], ["C", 0.3333, 0.5, 0.2335], ["C", 0.5, 0.8333, 0.2335], ["C", 0.5, 0.3333, 0.2335], ["C", 0.6667, 0.6667, 0.2335], ["C", 0.8333, 0.0, 0.2335], ["C", 0.6667, 0.1667, 0.2335], ["C", 0.8333, 0.5, 0.2335], ["C", 0.0, 0.8333, 0.2335], ["C", 0.0, 0.3333, 0.2335], ["H", 0.1667, 0.6667, 0.2569], ["H", 0.3333, 0.0, 0.2569], ["H", 0.1667, 0.1667, 0.2569], ["H", 0.3333, 0.5, 0.2569], ["H", 0.5, 0.8333, 0.2569], ["H", 0.5, 0.3333, 0.2569], ["H", 0.6667, 0.6667, 0.2569], ["H", 0.8333, 0.0, 0.2569], ["H", 0.6667, 0.1667, 0.2569], ["H", 0.8333, 0.5, 0.2569], ["H", 0.0, 0.8333, 0.2569], ["H", 0.0, 0.3333, 0.2569], ["Sc", 0.3549, 0.1532, 0.9255], ["Sc", 0.0475, 0.0356, 0.878], ["O", 0.1825, 0.5054, 0.8439], ["O", 0.7975, 0.197, 0.739], ["O", 0.0152, 0.1803, 0.855], ["O", 0.5269, 0.419, 0.6924], ["O", 0.8232, 0.4989, 0.9143], ["O", 0.2733, 0.0048, 0.6918], ["Zn", 0.3302, 0.8422, 0.9413], ["O", 0.9078, 0.8707, 0.8479], ["Zn", 0.8752, 0.7064, 0.8745], ["Zn", 0.0402, 0.1806, 0.9374], ["O", 0.868, 0.0243, 0.9097], ["Zn", 0.0054, 0.6615, 0.937], ["O", 0.4227, 0.4531, 0.8579], ["O", 0.4557, 0.812, 0.6967], ["Zn", 0.0723, 0.8885, 0.8252], ["O", 0.3378, 0.6733, 0.9638], ["O", 0.5056, 0.4977, 0.6338], ["O", 0.9932, 0.9929, 0.633], ["Zn", 0.3258, 0.9971, 0.6535], ["Sc", 0.6031, 0.0252, 0.7171], ["O", 0.5163, 0.3428, 0.909], ["O", 0.6691, 0.6708, 0.9139], ["Zn", 0.9931, 0.5116, 0.708], ["O", 0.8775, 0.9894, 0.7927], ["O", 0.5073, 0.0511, 0.7984], ["Zn", 0.6867, 0.1736, 0.6554], ["O", 0.837, 0.4936, 0.7303], ["O", 0.674, 0.8432, 0.9621], ["O", 0.0337, 0.1015, 0.6879], ["Zn", 0.7906, 0.8437, 0.7628], ["O", 0.3928, 0.5214, 0.7365], ["O", 0.5245, 0.8477, 0.912], ["O", 0.1469, 0.2903, 0.788], ["O", 0.1553, 0.6682, 0.9089], ["Zn", 0.0077, 0.6826, 0.6546], ["Sc", 0.8657, 0.1929, 0.8821], ["O", 0.2582, 0.1663, 0.7435], ["O", 0.8354, 0.6677, 0.6348], ["Zn", 0.1495, 0.4782, 0.6543], ["Zn", 0.933, 0.2092, 0.7023], ["O", 0.7524, 0.0378, 0.6896], ["O", 0.1597, 0.8206, 0.9633], ["O", 0.6752, 0.3438, 0.9643], ["O", 0.7377, 0.7583, 0.6901], ["Zn", 0.1697, 0.4924, 0.9422], ["O", 0.2028, 0.009, 0.8584], ["O", 0.3405, 0.6705, 0.7949], ["Sc", 0.0497, 0.3178, 0.823], ["O", 0.3426, 0.9766, 0.9108], ["O", 0.1643, 0.3332, 0.9645], ["O", 0.336, 0.1699, 0.9657], ["Zn", 0.6248, 0.4888, 0.7734], ["O", 0.9836, 0.9098, 0.7428], ["Zn", 0.8454, 0.3435, 0.9389], ["Zn", 0.8292, 0.1125, 0.7715], ["O", 0.3221, 0.6536, 0.6349], ["Zn", 0.1562, 0.5117, 0.8858], ["Sc", 0.6838, 0.3483, 0.8841], ["Sc", 0.4928, 0.6697, 0.9349], ["O", 0.7011, 0.6539, 0.7473], ["O", 0.0673, 0.4053, 0.6925], ["Sc", 0.6872, 0.1966, 0.8243], ["O", 0.5065, 0.9978, 0.9639], ["O", 0.3502, 0.8558, 0.8524], ["O", 0.3236, 0.5263, 0.9109], ["Zn", 0.4605, 0.8576, 0.7763], ["Zn", 0.1502, 0.1636, 0.6532], ["O", 0.5099, 0.5186, 0.9638], ["Zn", 0.2243, 0.6918, 0.8262], ["Zn", 0.7837, 0.3505, 0.7638], ["O", 0.7228, 0.5342, 0.8585], ["O", 0.1704, 0.3313, 0.6336], ["O", 0.0021, 0.51, 0.6348], ["Zn", 0.8694, 0.5199, 0.8308], ["O", 0.0478, 0.6994, 0.8371], ["O", 0.5545, 0.2959, 0.7519], ["Zn", 0.5295, 0.8798, 0.8699], ["Sc", 0.5606, 0.6997, 0.7209], ["O", 0.8323, 0.1697, 0.9634], ["O", 0.014, 0.3429, 0.9114], ["Zn", 0.7692, 0.9193, 0.8327], ["Sc", 0.3953, 0.0996, 0.7662], ["Zn", 0.4817, 0.8132, 0.6551], ["O", 0.2137, 0.0164, 0.796], ["O", 0.9934, 0.0005, 0.9634], ["Sc", 0.2024, 0.8416, 0.8835], ["O", 0.1689, 0.8353, 0.6331], ["O", 0.6019, 0.1791, 0.6917], ["Sc", 0.8536, 0.8503, 0.9348], ["O", 0.3268, 0.1689, 0.6345], ["O", 0.5409, 0.2315, 0.8476], ["Zn", 0.8808, 0.7072, 0.7222], ["O", 0.6533, 0.3191, 0.6342], ["Zn", 0.6617, 0.6328, 0.6573], ["O", 0.7336, 0.4226, 0.7996], ["O", 0.8353, 0.6754, 0.9628], ["Zn", 0.377, 0.0421, 0.8355], ["O", 0.476, 0.4777, 0.7993], ["O", 0.659, 0.8259, 0.635], ["O", 0.8672, 0.266, 0.7987], ["Zn", 0.4139, 0.5879, 0.828], ["Zn", 0.1267, 0.0203, 0.712], ["Zn", 0.3921, 0.3464, 0.7248], ["Sc", 0.1013, 0.087, 0.7739], ["Zn", 0.5264, 0.392, 0.8315], ["O", 0.9988, 0.8357, 0.904], ["Zn", 0.5969, 0.6207, 0.8741], ["O", 0.398, 0.9433, 0.743], ["O", 0.8433, 0.3437, 0.8554], ["Zn", 0.4982, 0.3299, 0.655], ["Zn", 0.2783, 0.84, 0.7074], ["Zn", 0.3313, 0.3656, 0.8933], ["Zn", 0.6492, 0.3541, 0.7116], ["Sc", 0.8356, 0.9531, 0.6641], ["O", 0.0544, 0.7101, 0.6969], ["O", 0.7034, 0.1871, 0.908], ["O", 0.6221, 0.8743, 0.7496], ["O", 0.7036, 0.0486, 0.8502], ["Sc", 0.6643, 0.0206, 0.936], ["O", 0.005, 0.502, 0.9638], ["O", 0.1914, 0.178, 0.9085], ["O", 0.5823, 0.7533, 0.8469], ["Sc", 0.6584, 0.4919, 0.9392], ["O", 0.8266, 0.145, 0.6348], ["O", 0.4943, 0.9932, 0.6352], ["Zn", 0.3157, 0.475, 0.7752]]}, "definitions": "The barrier for holes is the channel's valence edge less the insulator's, and that for electrons is the insulator's conduction edge less the channel's. By our own rule, the glass's valence edge passes over one filled level for every 20 anions, which in oxides usually puts it 0.2 to 0.7 eV under the highest, and with nitrogen can put it further. Its conduction edge passes over up to as many empty levels that are spread over fewer than ten atoms.", "run_times": ["r²SCAN and HSE06 on the channel's crystal (8 atoms): 8 s on 16 vCPUs (Intel Xeon).", "melt, quench and vibrations of the glass with PET-MAD, 6 runs (129 atoms): 2,349 to 2,525 s each on 4 vCPUs (AMD EPYC).", "r²SCAN relaxation of the glass in the DFT code, 6 runs (129 atoms): 140 to 908 s each on 16 vCPUs (AMD EPYC, Intel Xeon).", "levels of the glass in the DFT code, once with HSE06 and twice with dielectric-dependent PBE0, 6 runs (129 atoms): 448 to 1,075 s each on 16 vCPUs (AMD EPYC, Intel Xeon).", "melt and quench of the insulator on the channel with PET-MAD, 10 runs (296 atoms): 788 to 2,627 s each on 16 vCPUs (AMD EPYC, Intel Xeon).", "r²SCAN relaxation of the stack in the DFT code, 10 runs (392 atoms): 225 to 623 s each on 16 vCPUs (AMD EPYC, Intel Xeon)."]}